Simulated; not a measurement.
{"formula": "GdNiSi2", "space_group": "Cmcm", "property": "orbital make-up of the electronic states", "method": {"name": "r²SCAN, with Löwdin's projections of the states", "program": "our DFT code", "known_error": "In our tests on 61 crystals, our DFT code and VASP agreed within 0.05 eV on a centre and 1 point on a share nine times in ten, but another choice of orbitals often changes a share by 10 to 60% of itself, and typically moves a centre by 0.1 eV, or by 0.3 for an early metal's d and 0.7 for a metal's p."}, "notes": ["Our DFT code projects the states on free atoms' orbitals, made orthogonal by Löwdin's method, and our own script averages over energy, so counts and shares are approximate.", "A shell's centre is the mean energy of the middle 80% of its filled states, over all its element's atoms, and its marks are the means around their 10% and 90% points. Its count includes its share of the bonds, so a formally empty shell has one too.", "r²SCAN puts Gd's filled 4f states about 3 eV too high, and its empty ones too low.", "Energies are from the Fermi level, and states are counted down to −12 eV, or −17 for Gd 5d and Si 3p. A shell may have gaps between its marks, so its centre is a mean and needn't be a level. Weight in a distant band can pull a mark far out, and the centre too.", "Densities of states are of both spins, and are converged to about 5%, except beside narrow peaks and in dips. Those at the Fermi level are averaged over about 0.1 eV, so beside a steep edge they take in its tail.", "The rest of the states lies in shells that aren't named, such as most elements' outer s, or in no orbital, as between the atoms. Most metals' empty p shells aren't projected on, so their neighbours' counts and shares take in part of that weight.", "The d shell of Gd is wide enough to take in part of the neighbours' states, so its weight in the filled states and at the Fermi level can be too high.", "These states are calculated without spin–orbit coupling, which would split Gd 4f.", "The remaining notes are on the crystal's structure and ground state.", "r²SCAN can choose the wrong magnetic order in a metal."], "structure": {"cell": {"a": 4.036, "b": 16.328, "c": 3.978}, "sites": [["Gd", "4c", 0, 0.1064, 0.25], ["Ni", "4c", 0, 0.3208, 0.25], ["Si", "4c", 0, 0.4594, 0.25], ["Si", "4c", 0, 0.7502, 0.25]], "relaxed_in": "r²SCAN", "starting_structure": "a calculated one from the Materials Project"}, "values": {"filled_shells": {"Gd 5d": {"electrons_per_atom": 2.4, "centre_eV": -2.96, "lower_mark_eV": -8.4, "upper_mark_eV": -0.5}, "Gd 4f": {"electrons_per_atom": 7.1, "centre_eV": -5.03, "lower_mark_eV": -5.1, "upper_mark_eV": -4.9}, "Ni 3d": {"electrons_per_atom": 8.9, "centre_eV": -2.64, "lower_mark_eV": -4.2, "upper_mark_eV": -1.3}, "Si 3p": {"electrons_per_atom": 2.9, "centre_eV": -3.7, "lower_mark_eV": -7.6, "upper_mark_eV": -1.1}}, "states_at_the_fermi_level_per_eV_per_atom": 0.35, "mean_states_per_eV_per_atom_in_ranges_from_the_fermi_level": {"−1.5 to 0 eV": 0.51, "−0.3 to 0 eV": 0.37, "0 to 0.3 eV": 0.35, "0 to 1.5 eV": 0.32}, "shares_at_the_fermi_level_percent": {"Gd 5d": 33, "Si 3p": 28, "Ni 3d": 23, "Gd 4f": 3, "the rest": 13}, "states_at_the_fermi_level_per_eV_per_atom_of_its_element": {"Gd 5d": 0.46, "Gd 4f": 0.04, "Ni 3d": 0.32, "Si 3p": 0.2}}, "ground_state": {"method": "r²SCAN", "program": "our DFT code", "energy_above_hull_meV_per_atom": 0, "magnetic_order": "antiferromagnetic"}, "notes_on_the_results": {"notes": ["Within 1.5 eV of the Fermi level the density of states, per eV and atom and averaged over about 0.1 eV, is highest (0.72) at −1.40 eV. Within 1.5 eV of the Fermi level it is lowest (0.19) at +0.55 eV."]}, "run_times": {"this_property": ["Our DFT code, r²SCAN single point with density of states (8 atoms, 9×9×9 k-mesh, 17×17×17 k-mesh for the density of states, spin-polarised): 2.0 min on 16 vCPUs (AMD EPYC)."]}}